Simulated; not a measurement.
{"formula": "Mg8NiIn5", "space_group": "I-4", "property": "relaxed structure and formation energy", "method": {"name": "r²SCAN", "program": "dft", "known_error": "On alloys and other crystals with few anions or none in our tests, it missed measured formation enthalpies by 0.05 eV per atom and volumes by 1.5% on average. Its competing phases and elements may have used any of our builds. Put on one zero, their energies agreed within 0.13 meV per atom in nine of ten, but about one magnetic run in fifty ended in another state."}, "notes": ["A learned potential took the relaxation's first steps, and DFT finished it. No distortion of lower symmetry was looked for, except any that an order of spins or orbitals brings, so the crystal may be unstable against one.", "The hull is built from a list of measured and predicted phases of these elements, in the same method. Most of those were relaxed by a learned potential and then loosely by DFT, which in a few left the potential's cell as it was.", "In our tests the cohesive energies of 22 transition metals missed by 0.4 eV per atom on average, and a compound carries its elements' errors in proportion.", "The states at the Fermi level are averaged over about 0.1 eV.", "A label such as Mg1 counts that element's sites, in the structure's order.", "The formation energy is relative to hcp Mg, ferromagnetic fcc Ni and tetragonal In.", "Our list of phases has no other structure of this formula, so none was compared."], "values": {"formation_energy_eV_per_atom": -0.06, "energy_above_hull_meV_per_atom": 89, "cohesive_energy_eV_per_atom": 2.23, "band_gap_eV": 0.0, "states_at_fermi_level_per_eV_per_atom": 0.31, "unenhanced_sommerfeld_coefficient_mJ_per_K2_per_mol_of_atoms": 0.74, "density_g_per_cm3": 4.36, "volume_Å3_per_atom": 22.49, "magnetic_order": "none", "dimensions_of_bonding": 3, "is_polar": false, "nearest_neighbours_Å": {"Mg–Ni": 2.55, "Mg–In": 2.88}, "neighbours": {"Mg1": "1 Ni at 2.55 Å, 5 In at 2.88 to 3.31 Å and 5 Mg at 3.02 to 3.40 Å", "Mg2": "1 Ni at 2.65 Å, 4 Mg at 3.03 to 3.40 Å and 5 In (4 at 3.05 to 3.09 and 1 at 3.58 Å)", "Ni": "8 Mg (4 at 2.55 and 4 at 2.65 Å) [triangular dodecahedron]", "In1": "8 Mg (4 at 2.88 and 4 at 3.58 Å) and 4 In at 3.65 Å", "In2": "8 Mg at 2.99 to 3.31 Å and 3 In (2 at 3.23 and 1 at 3.65 Å)"}, "lowest_mixture_of_other_formulas": [{"formula": "Mg2In", "space_group": "P-62m", "share_of_atoms": 0.643, "formation_energy_eV_per_atom": -0.13, "structure_is_from": "the Materials Project"}, {"formula": "MgNiIn", "space_group": "Fddd", "share_of_atoms": 0.214, "formation_energy_eV_per_atom": -0.218, "structure_is_from": "Alexandria"}, {"formula": "MgIn", "space_group": "P4/mmm", "share_of_atoms": 0.143, "formation_energy_eV_per_atom": -0.136, "structure_is_from": "the Materials Project"}], "energy_above_that_mixture_meV_per_atom": 89}, "structure": {"cell": {"a": 8.436, "c": 8.847}, "sites": [["Mg", "8g", 0.0674, 0.1655, 0.2326], ["Mg", "8g", 0.0764, 0.2889, 0.9065], ["Ni", "2a", 0, 0, 0], ["In", "2c", 0, 0.5, 0.25], ["In", "8g", 0.0967, 0.2346, 0.5629]], "relaxed_in": "r²SCAN", "before_relaxation": {"source": "a calculated one from the Alexandria database", "space_group": "I-4", "cell": {"a": 8.485, "c": 9.007}, "sites": [["Mg", "8g", 0.0665, 0.1656, 0.2318], ["Mg", "8g", 0.0789, 0.2863, 0.9042], ["Ni", "2a", 0, 0, 0], ["In", "2c", 0, 0.5, 0.25], ["In", "8g", 0.096, 0.238, 0.5608]]}}, "notes_on_the_results": {"notes": ["No moments survive from a start with parallel spins."]}, "run_times": {"relaxation_and_ground_state": ["The learned potential PET-OMat, first guess at the structure, which DFT may not use (14 atoms): 8 s on 4 vCPUs (AMD EPYC).", "r²SCAN single point, 2 runs (14 atoms): 10 s (108 k-points, light settings) and 38 s (3×3×3 k-mesh, spin-polarised) on 4 vCPUs.", "r²SCAN single point, 2 runs (14 atoms): 13 s (288 k-points) and 14 s (108 k-points, spin-polarised, light settings) on 16 vCPUs (Intel Xeon).", "r²SCAN relaxation (14 atoms, 5×5×5 k-mesh, 4 steps): 16 s on 16 vCPUs (Intel Xeon).", "r²SCAN single point with band energies (14 atoms, 192 k-points, bands at 128 k-points): 17 s on 16 vCPUs (AMD EPYC).", "Together these used 20 vCPU-minutes."]}}